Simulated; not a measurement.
{"material": "HfW₂ on SiGe(001)", "family": "metallic compounds on silicon and germanium", "design": {"semiconductor": "SiGe", "face": "(001)", "contact": "HfW2"}, "name": "HfW₂ on SiGe(001)", "semiconductor": "SiGe", "semiconductor_face": "(001)", "contact": "HfW2", "contact_structure": "relaxed from COD 1538989", "contact_space_group": "Fd-3m", "spin": "none, so any magnetic order is left out", "terminating_element": null, "segregated_element": null, "method": "Periodic cells of alternating semiconductor and contact, each with two interfaces and its own orientation of the contact, which takes the strain. The learned potential PET-MAD chose each cell's endings and arrangement. Our DFT code then relaxed all but the semiconductor's middle in r²SCAN (PAW, 480 eV). A barrier joins r²SCAN's Fermi level to the bulk's HSE06 band edges through the electrostatic potential in that middle, with spin–orbit coupling in the valence edge. It and the interface energy are means of the cell's two interfaces. The interface energy is against the bulk semiconductor and the strained contact, whose strain energy is the learned potential's, at the chemical potentials given, which are in the middle of any range that is left free, and against the pure element for any added atoms. That with no reservoir has each cell at the potentials that favour it least, of those that the two crystals allow. A relaxation has settled once its forces are under 0.12 eV/Å and the next step promises under 0.03 eV, or once they are under 0.35 eV/Å and two steps have gained under 0.03 eV.", "check_against_measurements": {"summary": "This method failed its comparison with measurements on such contacts. Against published barriers of 12 compound contacts on Si and Ge, half of them sputtered nitrides and most with one reading, it was 0.30 eV off (root mean square). The difference between two contacts was 0.36 eV off, which is worse than the 0.26 eV of predicting none, and had the right sign in only 7 of 18 pairs that differ by 0.2 eV or more. Three of the nitrides, including the worst miss, had an amorphous layer at the interface, which the calculation lacks, but it fails without them too. SiGe and interface energies are unchecked. So these values are this method's, and aren't known to be a real contact's.", "properties": {}}, "notes": ["every interface is clean and at 0 K; the search lets the outer 3 to 4 Å of each crystal mix, which for a reactive metal can take up most or all of the contact, as that may be only 11 Å thick", "the search is short and can miss the lowest arrangement, and the barriers have no image lowering or band bending", "the k-mesh is shifted to leave out the zone's centre, so states at a band's very edge aren't sampled; a negative barrier means that the Fermi level lies in the band, and its size is rough", "VASP supplied the band edges' small steps from the k-mesh to the true extrema, and the spin–orbit shift", "SiGe is an ordered crystal, which stands for the alloy with equal parts"], "caution": "Some of these results are doubtful; see the notes after them.", "electron_barrier_eV": 0.48, "hole_barrier_eV": 0.56, "hse06_band_gap_eV": 1.03, "interface_energy_J_per_m2": 0.4, "interface_energy_with_no_reservoir_J_per_m2": 0.57, "values_are": "means over the cells", "cells_without_a_result": 0, "barrier_standard_error_eV": 0.1, "barrier_standard_error_is": "from the 0.14 eV by which such a contact's cells usually scatter", "chemical_potentials_against_the_elements_eV": {"Si": 0.01, "Ge": 0.01, "Hf": -0.25, "W": -0.12}, "cells": [{"contact_face": "(111)", "contact_strains_percent": [3.4, -0.5], "area_angstrom2": 76.9, "formula": "Ge48Hf26Si50W39", "electron_barrier_eV": 0.52, "hole_barrier_eV": 0.52, "interface_energy_J_per_m2": 0.32, "k_mesh": [6, 2, 1], "largest_force_eV_per_angstrom": 0.104, "relaxation_settled": true, "thickest_mixed_layer_angstrom": 0.7, "contact_atoms": 65, "contact_atoms_over_3.6_angstrom_from_the_semiconductors": 45, "structure_from_the_learned_potential": {"lattice_angstrom": [[3.921, 3.921, 0.0], [-11.762, 7.841, 0.0], [-4.573, 2.304, 42.189]], "species": ["W", "W", "W", "W", "W", "W", "W", "W", "W", "Hf", "Hf", "Hf", "W", "W", "W", "Hf", "Hf", "Hf", "Si", "Si", "Si", "Ge", "Si", "Si", "Ge", "Ge", "Hf", "Si", "Ge", "Ge", "Ge", "Ge", "Ge", "Si", "Si", "Si", "Si", "Si", "Ge", "Ge", "Ge", "Ge", "Ge", "Si", "Si", "Si", "Si", "Si", "Ge", "Ge", "Ge", "Ge", "Ge", "Si", "Si", "Si", "Si", "Si", "Ge", "Ge", "Ge", "Ge", "Ge", "Si", "Si", "Si", "Si", "Si", "Ge", "Ge", "Ge", "Ge", "Ge", "Si", "Si", "Si", "Si", "Si", "Ge", "Ge", "Ge", "Ge", "Ge", "Si", "Si", "Si", "Si", "Si", "Ge", "Ge", "Ge", "Ge", "Ge", "Si", "Si", "Si", "Si", "Si", "Ge", "Ge", "Ge", "Ge", "Ge", "Si", "Si", "Si", "Si", "Si", "Ge", "Hf", "Ge", "Ge", "Si", "Si", "Ge", "Ge", "Si", "Si", "Hf", "Hf", "Hf", "W", "W", "W", "Hf", "Hf", "Hf", "W", "W", "W", "W", "W", "W", "W", "W", "W", "Hf", "Hf", "Hf", "W", "W", "W", "Hf", "Hf", "Hf", "W", "W", "W", "W", "W", "W", "W", "W", "W", "Hf", "Hf", "Hf", "W", "W", "W", "Hf", "Hf", "Hf"], "cartesian_positions_angstrom": [[-6.385, 4.614, -16.781], [-4.416, 6.581, -16.78], [-3.749, 3.951, -16.765], [0.825, 5.264, -16.749], [-1.143, 3.294, -16.741], [-5.077, 9.191, -16.728], [1.475, 2.642, -16.708], [-9.638, 7.884, -16.694], [-7.689, 9.831, -16.689], [-1.781, 5.928, -15.254], [-0.497, 0.685, -15.187], [-7.015, 7.196, -15.149], [-4.854, 5.049, -14.637], [0.35, 3.766, -14.524], [-6.19, 10.276, -14.497], [-3.991, 8.063, -14.131], [-2.656, 2.883, -14.09], [-9.248, 9.447, -14.002], [-3.198, 5.431, -12.863], [1.981, 4.343, -12.78], [-8.392, 6.764, -12.78], [-1.475, 7.324, -12.741], [-0.21, 2.155, -12.67], [-0.782, 4.959, -12.651], [-6.609, 8.569, -12.618], [-11.292, 7.591, -12.517], [-5.846, 5.989, -12.121], [-3.818, 7.872, -11.458], [-7.736, 9.854, -10.641], [-0.023, 5.068, -10.332], [-7.962, 6.056, -10.321], [-0.014, 2.56, -10.295], [-3.788, 5.77, -10.306], [-9.728, 9.857, -9.158], [-1.984, 1.927, -9.072], [-5.883, 5.923, -9.033], [-5.974, 9.877, -8.995], [-1.881, 5.754, -8.942], [-1.966, 7.825, -7.673], [2.032, 3.905, -7.658], [-9.808, 7.935, -7.666], [-5.875, 7.884, -7.632], [-2.027, 3.827, -7.563], [0.022, 0.019, -6.236], [-3.914, 7.844, -6.254], [-7.85, 7.851, -6.256], [0.019, 3.899, -6.27], [-3.97, 3.917, -6.214], [0.0, 1.96, -4.852], [-7.841, 5.881, -4.852], [-7.841, 9.802, -4.852], [0.0, 5.881, -4.852], [-3.921, 5.881, -4.852], [-5.881, 9.802, -3.465], [-1.96, 5.881, -3.465], [-5.881, 5.881, -3.465], [1.96, 1.96, -3.465], [-1.96, 1.96, -3.465], [-9.802, 7.841, -2.079], [-5.881, 3.921, -2.079], [-5.881, 7.841, -2.079], [1.96, 3.921, -2.079], [-1.96, 3.921, -2.079], [-3.921, 7.841, -0.693], [0.0, 3.921, -0.693], [-3.921, 3.921, -0.693], [-7.841, 7.841, -0.693], [0.0, 0.0, -0.693], [-7.841, 5.881, 0.693], [0.0, 5.881, 0.693], [-3.921, 5.881, 0.693], [-7.841, 9.802, 0.693], [0.0, 1.96, 0.693], [-1.96, 5.881, 2.079], [1.96, 1.96, 2.079], [-1.96, 1.96, 2.079], [-5.881, 5.881, 2.079], [-5.881, 9.802, 2.079], [-5.881, 3.921, 3.465], [1.96, 3.921, 3.465], [-1.96, 3.921, 3.465], [-5.881, 7.841, 3.465], [-9.802, 7.841, 3.465], [0.0, 3.921, 4.852], [-7.841, 7.841, 4.852], [0.0, 0.0, 4.852], [-3.921, 3.921, 4.852], [-3.921, 7.841, 4.852], [0.052, 5.884, 6.206], [-7.83, 9.79, 6.263], [-0.012, 1.957, 6.246], [-3.942, 5.905, 6.27], [-7.863, 5.86, 6.234], [-1.888, 5.975, 7.563], [-9.816, 9.741, 7.624], [-1.959, 2.005, 7.666], [-5.864, 9.705, 7.676], [-5.957, 5.908, 7.674], [-2.043, 4.053, 8.946], [1.959, 3.885, 8.972], [-9.698, 7.758, 9.004], [-5.843, 3.947, 9.054], [-5.965, 7.806, 9.188], [-3.889, 7.157, 10.246], [-0.1, 3.944, 10.305], [-7.744, 11.485, 10.308], [-3.908, 4.786, 10.336], [-7.96, 7.807, 10.697], [-0.037, 1.841, 11.38], [2.022, 3.691, 12.118], [-8.137, 6.157, 12.47], [-3.594, 7.583, 12.573], [-3.186, 4.619, 12.583], [-8.903, 8.96, 12.639], [-0.604, 4.533, 12.698], [-7.152, 10.756, 12.702], [-5.73, 5.439, 12.708], [-2.312, 2.38, 12.806], [-6.305, 8.133, 13.987], [-1.127, 6.881, 14.1], [0.217, 1.637, 14.111], [-9.34, 7.312, 14.484], [-4.125, 5.956, 14.51], [1.089, 4.687, 14.604], [-8.538, 10.364, 15.122], [-7.197, 5.142, 15.156], [-1.989, 3.796, 15.209], [-5.896, 9.691, 16.666], [-7.843, 7.744, 16.669], [-5.244, 7.092, 16.682], [-2.627, 6.435, 16.709], [-10.463, 8.381, 16.706], [-0.015, 5.781, 16.739], [-4.596, 4.467, 16.727], [0.637, 3.152, 16.741], [-1.309, 1.194, 16.752], [-1.986, 3.825, 18.382], [-8.51, 10.351, 18.348], [-7.21, 5.136, 18.339], [0.199, 1.641, 18.911], [-6.339, 8.185, 18.871], [-1.117, 6.877, 18.91], [1.062, 4.698, 19.468], [-9.39, 7.312, 19.43], [-4.167, 6.011, 19.448], [1.706, 2.095, 21.08], [-4.826, 8.631, 21.062], [-3.52, 3.401, 21.1], [3.666, 4.056, 21.082], [-6.787, 6.671, 21.064], [-1.561, 5.362, 21.099], [-0.909, 2.75, 21.103], [-7.439, 9.282, 21.06], [-2.212, 7.976, 21.082], [1.042, 4.722, 22.732], [-9.409, 7.334, 22.691], [-4.178, 6.023, 22.712], [-8.55, 10.391, 23.251], [-7.229, 5.155, 23.25], [-2.008, 3.847, 23.291], [0.16, 1.681, 23.813], [-6.359, 8.208, 23.775], [-1.135, 6.898, 23.821]]}, "structure_relaxed_in_r2scan": {"lattice_angstrom": [[3.921, 3.921, 0.0], [-11.762, 7.841, 0.0], [-4.604, 2.279, 42.105]], "species": ["W", "W", "W", "W", "W", "W", "W", "W", "W", "Hf", "Hf", "Hf", "W", "W", "W", "Hf", "Hf", "Hf", "Si", "Si", "Si", "Ge", "Si", "Si", "Ge", "Ge", "Hf", "Si", "Ge", "Ge", "Ge", "Ge", "Ge", "Si", "Si", "Si", "Si", "Si", "Ge", "Ge", "Ge", "Ge", "Ge", "Si", "Si", "Si", "Si", "Si", "Ge", "Ge", "Ge", "Ge", "Ge", "Si", "Si", "Si", "Si", "Si", "Ge", "Ge", "Ge", "Ge", "Ge", "Si", "Si", "Si", "Si", "Si", "Ge", "Ge", "Ge", "Ge", "Ge", "Si", "Si", "Si", "Si", "Si", "Ge", "Ge", "Ge", "Ge", "Ge", "Si", "Si", "Si", "Si", "Si", "Ge", "Ge", "Ge", "Ge", "Ge", "Si", "Si", "Si", "Si", "Si", "Ge", "Ge", "Ge", "Ge", "Ge", "Si", "Si", "Si", "Si", "Si", "Ge", "Hf", "Ge", "Ge", "Si", "Si", "Ge", "Ge", "Si", "Si", "Hf", "Hf", "Hf", "W", "W", "W", "Hf", "Hf", "Hf", "W", "W", "W", "W", "W", "W", "W", "W", "W", "Hf", "Hf", "Hf", "W", "W", "W", "Hf", "Hf", "Hf", "W", "W", "W", "W", "W", "W", "W", "W", "W", "Hf", "Hf", "Hf", "W", "W", "W", "Hf", "Hf", "Hf"], "cartesian_positions_angstrom": [[-6.344, 4.618, -16.77], [-4.386, 6.581, -16.773], [-3.72, 3.96, -16.768], [0.853, 5.264, -16.733], [-1.112, 3.302, -16.732], [-5.044, 9.205, -16.705], [1.498, 2.651, -16.682], [-9.6, 7.884, -16.67], [-7.649, 9.842, -16.661], [-1.763, 5.932, -15.261], [-0.472, 0.688, -15.159], [-6.967, 7.206, -15.131], [-4.818, 5.026, -14.6], [0.38, 3.76, -14.485], [-6.129, 10.283, -14.436], [-3.926, 8.068, -14.177], [-2.633, 2.882, -14.143], [-9.219, 9.447, -14.03], [-3.17, 5.353, -12.795], [1.967, 4.372, -12.69], [-8.311, 6.733, -12.732], [-1.468, 7.29, -12.721], [-0.224, 2.145, -12.615], [-0.8, 4.931, -12.605], [-6.489, 8.547, -12.575], [-11.328, 7.573, -12.489], [-5.808, 5.974, -12.075], [-3.841, 7.902, -11.465], [-7.809, 9.83, -10.65], [-0.011, 5.051, -10.313], [-8.0, 6.06, -10.312], [-0.023, 2.545, -10.242], [-3.78, 5.786, -10.307], [-9.752, 9.845, -9.114], [-1.995, 1.925, -9.05], [-5.913, 5.923, -9.045], [-6.026, 9.862, -8.987], [-1.874, 5.77, -8.936], [-1.97, 7.831, -7.674], [2.011, 3.91, -7.634], [-9.817, 7.912, -7.651], [-5.877, 7.87, -7.637], [-2.033, 3.838, -7.562], [0.014, 0.015, -6.224], [-3.917, 7.842, -6.253], [-7.852, 7.843, -6.255], [0.006, 3.901, -6.259], [-3.97, 3.923, -6.212], [0.0, 1.96, -4.852], [-7.841, 5.881, -4.852], [-7.841, 9.802, -4.852], [0.0, 5.881, -4.852], [-3.921, 5.881, -4.852], [-5.881, 9.802, -3.465], [-1.96, 5.881, -3.465], [-5.881, 5.881, -3.465], [1.96, 1.96, -3.465], [-1.96, 1.96, -3.465], [-9.802, 7.841, -2.079], [-5.881, 3.921, -2.079], [-5.881, 7.841, -2.079], [1.96, 3.921, -2.079], [-1.96, 3.921, -2.079], [-3.921, 7.841, -0.693], [0.0, 3.921, -0.693], [-3.921, 3.921, -0.693], [-7.841, 7.841, -0.693], [0.0, 0.0, -0.693], [-7.841, 5.881, 0.693], [0.0, 5.881, 0.693], [-3.921, 5.881, 0.693], [-7.841, 9.802, 0.693], [0.0, 1.96, 0.693], [-1.96, 5.881, 2.079], [1.96, 1.96, 2.079], [-1.96, 1.96, 2.079], [-5.881, 5.881, 2.079], [-5.881, 9.802, 2.079], [-5.881, 3.921, 3.465], [1.96, 3.921, 3.465], [-1.96, 3.921, 3.465], [-5.881, 7.841, 3.465], [-9.802, 7.841, 3.465], [0.0, 3.921, 4.852], [-7.841, 7.841, 4.852], [0.0, 0.0, 4.852], [-3.921, 3.921, 4.852], [-3.921, 7.841, 4.852], [0.037, 5.876, 6.212], [-7.832, 9.795, 6.256], [-0.019, 1.958, 6.244], [-3.945, 5.906, 6.272], [-7.857, 5.865, 6.233], [-1.901, 5.952, 7.568], [-9.82, 9.754, 7.615], [-1.961, 1.997, 7.666], [-5.872, 9.712, 7.661], [-5.949, 5.906, 7.672], [-2.104, 4.036, 8.961], [1.976, 3.873, 8.993], [-9.68, 7.769, 8.978], [-5.848, 3.943, 9.046], [-5.958, 7.816, 9.186], [-3.89, 7.164, 10.227], [-0.124, 3.948, 10.266], [-7.714, 11.585, 10.305], [-3.982, 4.8, 10.385], [-7.954, 7.803, 10.684], [-0.108, 1.895, 11.416], [1.988, 3.694, 12.08], [-8.02, 6.215, 12.486], [-3.54, 7.614, 12.554], [-3.146, 4.581, 12.59], [-8.958, 8.971, 12.601], [-0.57, 4.885, 12.517], [-7.179, 10.711, 12.648], [-5.658, 5.451, 12.568], [-2.205, 2.416, 12.815], [-6.31, 8.142, 14.048], [-1.11, 6.924, 14.179], [0.224, 1.627, 14.148], [-9.377, 7.31, 14.452], [-4.128, 5.967, 14.477], [1.06, 4.693, 14.568], [-8.56, 10.378, 15.11], [-7.205, 5.152, 15.141], [-1.968, 3.818, 15.212], [-5.913, 9.7, 16.66], [-7.863, 7.746, 16.661], [-5.245, 7.093, 16.673], [-2.639, 6.444, 16.72], [-10.478, 8.376, 16.695], [-0.025, 5.785, 16.744], [-4.598, 4.484, 16.728], [0.625, 3.157, 16.74], [-1.336, 1.193, 16.746], [-1.992, 3.822, 18.366], [-8.521, 10.349, 18.318], [-7.217, 5.134, 18.313], [0.186, 1.634, 18.895], [-6.347, 8.182, 18.853], [-1.121, 6.876, 18.902], [1.053, 4.693, 19.443], [-9.394, 7.306, 19.385], [-4.173, 6.009, 19.411], [1.7, 2.09, 21.041], [-4.83, 8.625, 21.022], [-3.524, 3.396, 21.071], [3.66, 4.051, 21.044], [-6.79, 6.664, 21.022], [-1.564, 5.356, 21.071], [-0.912, 2.743, 21.068], [-7.447, 9.278, 21.021], [-2.216, 7.97, 21.046], [1.037, 4.717, 22.708], [-9.412, 7.329, 22.643], [-4.179, 6.012, 22.684], [-8.551, 10.387, 23.19], [-7.233, 5.144, 23.186], [-2.007, 3.839, 23.243], [0.161, 1.676, 23.772], [-6.363, 8.2, 23.714], [-1.135, 6.886, 23.784]]}}, {"contact_face": "(100)", "contact_strains_percent": [3.4, 3.4], "area_angstrom2": 61.5, "formula": "Ge33Hf16Si32W23", "electron_barrier_eV": 0.44, "hole_barrier_eV": 0.6, "interface_energy_J_per_m2": 0.48, "rough_electron_barriers_at_the_semiconductors_upper_and_lower_faces_from_the_field_in_its_middle_eV": [0.31, 0.56], "depth_of_the_deepest_atom_whose_bonding_differs_from_the_bulks_angstrom": 4.1, "k_mesh": [4, 4, 1], "largest_force_eV_per_angstrom": 0.071, "relaxation_settled": true, "thickest_mixed_layer_angstrom": 2.4, "contact_atoms": 39, "contact_atoms_over_3.6_angstrom_from_the_semiconductors": 19, "structure_from_the_learned_potential": {"lattice_angstrom": [[7.841, 0.0, 0.0], [0.0, 7.841, 0.0], [3.572, 1.483, 33.457]], "species": ["W", "W", "W", "W", "Hf", "Hf", "W", "W", "W", "W", "Hf", "Hf", "Si", "Ge", "Si", "Ge", "Si", "Ge", "Ge", "Ge", "Ge", "Si", "Hf", "Ge", "Si", "Si", "Si", "Si", "Ge", "Ge", "Ge", "Ge", "Si", "Si", "Si", "Si", "Ge", "Ge", "Ge", "Ge", "Si", "Si", "Si", "Si", "Ge", "Ge", "Ge", "Ge", "Si", "Si", "Si", "Si", "Ge", "Ge", "Ge", "Ge", "Si", "Si", "Si", "Si", "Ge", "Ge", "Ge", "Ge", "Si", "Si", "Si", "Si", "Ge", "Ge", "Ge", "Ge", "Si", "Si", "Hf", "Ge", "Si", "Si", "Hf", "Hf", "W", "W", "W", "Ge", "Hf", "Hf", "W", "W", "W", "W", "Hf", "Hf", "W", "W", "W", "W", "Hf", "Hf", "W", "W", "W", "W", "Hf", "Hf"], "cartesian_positions_angstrom": [[7.098, 5.071, -13.428], [1.238, 7.052, -13.432], [5.18, 3.1, -13.388], [3.21, 1.137, -13.375], [4.203, 6.079, -12.553], [0.283, 2.165, -12.578], [1.27, 5.064, -11.645], [7.037, 7.039, -11.602], [3.184, 3.14, -11.603], [5.134, 1.171, -11.386], [6.087, 4.073, -10.657], [2.166, 0.022, -10.654], [5.138, 6.895, -9.903], [3.349, 5.182, -9.937], [1.128, 3.199, -10.003], [7.555, 1.21, -10.03], [0.046, 5.864, -9.575], [3.589, 1.967, -9.321], [1.56, 6.845, -7.942], [6.073, 4.173, -7.748], [5.524, 7.6, -7.525], [5.866, 1.901, -8.537], [1.454, 1.761, -7.73], [2.256, 4.434, -7.621], [4.132, 3.962, -6.234], [3.537, 0.028, -6.263], [0.121, 3.919, -6.272], [-0.198, -0.107, -6.35], [3.921, 5.881, -4.852], [3.921, 1.96, -4.852], [0.0, 5.881, -4.852], [0.0, 1.96, -4.852], [5.881, 1.96, -3.465], [5.881, 5.881, -3.465], [1.96, 1.96, -3.465], [1.96, 5.881, -3.465], [5.881, 3.921, -2.079], [5.881, 0.0, -2.079], [1.96, 3.921, -2.079], [1.96, 0.0, -2.079], [0.0, 0.0, -0.693], [0.0, 3.921, -0.693], [3.921, 0.0, -0.693], [3.921, 3.921, -0.693], [0.0, 1.96, 0.693], [0.0, 5.881, 0.693], [3.921, 1.96, 0.693], [3.921, 5.881, 0.693], [1.96, 5.881, 2.079], [1.96, 1.96, 2.079], [5.881, 5.881, 2.079], [5.881, 1.96, 2.079], [1.96, 0.0, 3.465], [1.96, 3.921, 3.465], [5.881, 0.0, 3.465], [5.881, 3.921, 3.465], [3.921, 3.921, 4.852], [3.921, 0.0, 4.852], [7.841, 3.921, 4.852], [7.841, 0.0, 4.852], [3.96, 5.874, 6.246], [3.87, 1.954, 6.241], [7.93, 5.885, 6.219], [7.783, 1.966, 6.277], [5.973, 6.118, 7.573], [1.906, 1.749, 7.622], [2.021, 5.604, 7.643], [5.785, 2.154, 7.698], [1.952, 7.549, 8.962], [6.03, 4.285, 8.989], [2.054, 3.609, 9.101], [5.836, 0.164, 9.126], [3.78, 7.783, 10.487], [7.848, 3.635, 10.531], [4.855, 2.552, 10.565], [0.741, 6.68, 11.016], [7.23, 0.87, 10.995], [3.089, 4.401, 11.271], [5.782, 5.486, 11.755], [1.943, 1.712, 11.843], [2.944, 6.585, 12.604], [6.778, 2.626, 12.666], [0.956, 4.651, 12.666], [4.882, 0.816, 12.861], [7.777, 7.57, 13.616], [3.888, 3.585, 13.677], [4.84, 6.555, 14.472], [6.782, 4.622, 14.481], [0.915, 2.649, 14.503], [2.84, 0.672, 14.516], [5.832, 1.67, 15.451], [1.891, 5.588, 15.396], [6.779, 6.566, 16.333], [2.859, 2.636, 16.351], [4.832, 4.591, 16.359], [0.884, 0.682, 16.356], [7.769, 3.625, 17.282], [3.841, 7.542, 17.259], [0.892, 6.556, 18.193], [4.825, 2.642, 18.197], [2.853, 4.601, 18.198], [6.791, 0.688, 18.21], [1.876, 1.671, 19.163], [5.808, 5.586, 19.119]]}, "structure_relaxed_in_r2scan": {"lattice_angstrom": [[7.841, 0.0, 0.0], [0.0, 7.841, 0.0], [3.566, 1.501, 33.451]], "species": ["W", "W", "W", "W", "Hf", "Hf", "W", "W", "W", "W", "Hf", "Hf", "Si", "Ge", "Si", "Ge", "Si", "Ge", "Ge", "Ge", "Ge", "Si", "Hf", "Ge", "Si", "Si", "Si", "Si", "Ge", "Ge", "Ge", "Ge", "Si", "Si", "Si", "Si", "Ge", "Ge", "Ge", "Ge", "Si", "Si", "Si", "Si", "Ge", "Ge", "Ge", "Ge", "Si", "Si", "Si", "Si", "Ge", "Ge", "Ge", "Ge", "Si", "Si", "Si", "Si", "Ge", "Ge", "Ge", "Ge", "Si", "Si", "Si", "Si", "Ge", "Ge", "Ge", "Ge", "Si", "Si", "Hf", "Ge", "Si", "Si", "Hf", "Hf", "W", "W", "W", "Ge", "Hf", "Hf", "W", "W", "W", "W", "Hf", "Hf", "W", "W", "W", "W", "Hf", "Hf", "W", "W", "W", "W", "Hf", "Hf"], "cartesian_positions_angstrom": [[7.128, 5.064, -13.466], [1.234, 7.018, -13.468], [5.179, 3.077, -13.431], [3.225, 1.119, -13.414], [4.203, 6.042, -12.621], [0.287, 2.134, -12.627], [1.292, 5.053, -11.697], [7.02, 7.024, -11.619], [3.202, 3.122, -11.651], [5.138, 1.109, -11.462], [6.145, 4.072, -10.731], [2.148, -0.053, -10.693], [5.099, 6.888, -9.943], [3.351, 5.137, -9.963], [1.195, 3.153, -10.051], [7.558, 1.23, -10.036], [0.122, 5.856, -9.628], [3.583, 1.91, -9.39], [1.542, 6.838, -7.911], [6.035, 4.18, -7.774], [5.514, 7.595, -7.558], [5.835, 1.909, -8.551], [1.501, 1.719, -7.752], [2.183, 4.43, -7.635], [4.077, 3.956, -6.254], [3.55, 0.046, -6.271], [0.074, 3.929, -6.277], [-0.237, -0.119, -6.346], [3.921, 5.881, -4.852], [3.921, 1.96, -4.852], [0.0, 5.881, -4.852], [0.0, 1.96, -4.852], [5.881, 1.96, -3.465], [5.881, 5.881, -3.465], [1.96, 1.96, -3.465], [1.96, 5.881, -3.465], [5.881, 3.921, -2.079], [5.881, 0.0, -2.079], [1.96, 3.921, -2.079], [1.96, 0.0, -2.079], [0.0, 0.0, -0.693], [0.0, 3.921, -0.693], [3.921, 0.0, -0.693], [3.921, 3.921, -0.693], [0.0, 1.96, 0.693], [0.0, 5.881, 0.693], [3.921, 1.96, 0.693], [3.921, 5.881, 0.693], [1.96, 5.881, 2.079], [1.96, 1.96, 2.079], [5.881, 5.881, 2.079], [5.881, 1.96, 2.079], [1.96, 0.0, 3.465], [1.96, 3.921, 3.465], [5.881, 0.0, 3.465], [5.881, 3.921, 3.465], [3.921, 3.921, 4.852], [3.921, 0.0, 4.852], [7.841, 3.921, 4.852], [7.841, 0.0, 4.852], [3.951, 5.879, 6.261], [3.881, 1.957, 6.238], [7.925, 5.884, 6.229], [7.786, 1.971, 6.285], [5.972, 6.123, 7.584], [1.924, 1.755, 7.631], [2.009, 5.633, 7.669], [5.788, 2.182, 7.686], [1.952, 7.58, 9.01], [6.001, 4.282, 8.998], [2.014, 3.613, 9.129], [5.819, 0.196, 9.146], [3.782, 7.777, 10.536], [7.817, 3.555, 10.529], [4.878, 2.528, 10.586], [0.668, 6.663, 11.042], [7.296, 0.954, 10.942], [3.117, 4.332, 11.275], [5.774, 5.392, 11.784], [1.969, 1.684, 11.876], [2.929, 6.534, 12.618], [6.782, 2.615, 12.691], [0.957, 4.608, 12.657], [4.87, 0.858, 12.943], [7.764, 7.553, 13.633], [3.901, 3.572, 13.71], [4.836, 6.54, 14.476], [6.798, 4.604, 14.498], [0.92, 2.654, 14.507], [2.832, 0.642, 14.527], [5.84, 1.662, 15.489], [1.89, 5.573, 15.41], [6.779, 6.563, 16.321], [2.87, 2.621, 16.355], [4.836, 4.595, 16.352], [0.899, 0.669, 16.346], [7.772, 3.621, 17.266], [3.842, 7.545, 17.244], [0.894, 6.548, 18.174], [4.832, 2.641, 18.178], [2.854, 4.589, 18.18], [6.793, 0.682, 18.173], [1.878, 1.671, 19.121], [5.823, 5.577, 19.089]]}}], "notes_on_the_results": {"notes": ["in 1 of its 2 cells the two crystals have mixed, so the interface isn't abrupt: the barrier there is that of the mixed layer found, and not of the contact's own crystal and face, and the interface energy includes the heat of that reaction, as far as this thin cell and short search let it go", "the search could add or remove atoms at the chemical potentials given, as if from a reservoir, and the interface energy includes what that gained; had the two crystals been their only source, with pure elements left over, the same cells would give 0.57 J/m², or less if those elements reacted in turn"]}, "run_times": ["structure search with the learned potential PET-MAD, 3 runs (88 to 163 atoms): 364 to 723 s each on 16 vCPUs (AMD EPYC, Intel Xeon).", "r²SCAN relaxation in our DFT code, 2 runs (104 to 163 atoms): 106 to 901 s each on 16 vCPUs (AMD EPYC, Intel Xeon).", "r²SCAN single point in our DFT code (163 atoms): 1,074 s on 16 vCPUs (AMD EPYC).", "r²SCAN single point in our DFT code (104 atoms): 98 s on 16 vCPUs (AMD EPYC)."]}